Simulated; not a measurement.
{"formula": "Sr4CaYCu4Co2O14", "space_group": "C2/m", "property": "plasma frequency and Fermi velocity", "method": {"name": "r²SCAN+U (U = 3 eV on Cu and 2.3 eV on Co)", "program": "The DFT code and BoltzTraP2 26.3.1", "known_error": "In our tests on 28 metals, its plasma frequencies missed the measured ones by 13% in the median and were mostly too high, most of all in the magnets Fe and FeSn, at 1.7 and 2.6 times the measured."}, "notes": ["BoltzTraP2 interpolated the bands from 974 irreducible k-points. The sums over the Fermi surface are at 300 K, without spin–orbit coupling. The plasma frequency is Drude's, unscreened. All electrons are taken to have one mean free path λ, which isn't calculated. Correlations that make electrons heavier are left out.", "These figures depend on the U, and this method can leave a real Mott insulator metallic.", "These are the figures of the magnetic order that is given, and can change much with that order.", "The remaining notes are on the crystal's structure and ground state.", "r²SCAN+U can choose the wrong magnetic order, or give one to a crystal that really has none."], "caution": "The crystal's structure or ground state is in some doubt; see the notes after the results.", "structure": {"cell": {"a": 7.677, "b": 7.625, "c": 12.099, "beta": 108.65}, "sites": [["Sr", "4i", 0.1414, 0, 0.2941], ["Sr", "4i", 0.3422, 0, 0.7014], ["Ca", "2a", 0, 0, 0], ["Y", "2b", 0, 0.5, 0], ["Cu", "8j", 0.1785, 0.2505, 0.8584], ["Co", "4h", 0, 0.312, 0.5], ["O", "4i", 0.1899, 0, 0.8716], ["O", "4i", 0.3218, 0, 0.1317], ["O", "4i", 0.3272, 0, 0.4981], ["O", "8j", 0.0661, 0.2546, 0.1308], ["O", "8j", 0.072, 0.2388, 0.6477]], "relaxed_in": "r²SCAN+U (U = 3 eV on Cu and 2.3 eV on Co)", "starting_structure": "a calculated one from the Materials Project"}, "values": {"plasma_frequency_eV": 1.33, "rms_fermi_velocity_1e5_m_per_s": 1.85, "resistivity_times_mean_free_path_1e-16_ohm_m2": 64.8, "lowest_plasma_frequency_eV": 0.35, "highest_plasma_frequency_eV": 1.62, "resistivity_times_mean_free_path_along_best_axis_1e-16_ohm_m2": 45.3, "resistivity_times_mean_free_path_along_worst_axis_1e-16_ohm_m2": 356, "spin_polarisation_of_current_percent": -3}, "ground_state": {"method": "r²SCAN+U", "program": "dft", "energy_above_hull_meV_per_atom": 21, "magnetic_order": "ferrimagnetic"}, "notes_on_the_results": {"notes": ["The plasma frequency is 1.62 eV along a, 1.60 along b and 0.35 normal to the ab plane, with a root mean square of 1.33.", "The resistivity times λ is 45.3 × 10⁻¹⁶ Ω m² along a, 46.8 along b and 356 normal to the ab plane, with a harmonic mean of 64.8.", "The mean plasma frequency is 0.93 eV for the majority spin and 0.95 eV for the minority spin, which add in squares. In these sums the two spins have 0.22 and 0.04 states per eV and atom, with root-mean-square velocities of 1.40 and 3.33 × 10⁵ m/s. With one relaxation time, the current's spin polarisation is 3%, in favour of the minority spin.", "The remaining notes are on the crystal's structure and ground state.", "In its magnetic order, a distortion shifts atoms by up to 0.01 Å, which is averaged out in the structure that is given.", "The ground state's Fermi level lies about 0.3 eV below a gap of about 0.6 eV, with 1 hole between them for every 26 atoms.", "The crystal comes out as a metal with its U, which suits insulators: a U favours moments, and an order of charges or orbitals that would open a gap can be missed."]}, "run_times": {"this_property": ["r²SCAN+U single point with band energies, 7 runs (26 atoms, 324 k-points, spin-polarised): from 2.4 min (bands at 136 k-points) to 4.3 min (bands at 325 k-points) on 16 vCPUs (AMD EPYC), summing to 21 min.", "BoltzTraP2, band interpolation and Boltzmann transport, 3 runs (26 atoms): from 2 s (6 bands, 136 irreducible k-points) to 6 s (7 bands, 974 irreducible k-points) on 4 vCPUs, summing to 11 s.", "Together these used 5.5 vCPU-hours."]}}